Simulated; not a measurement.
{"formula": "CsSeS", "space_group": "P-1", "property": "spin–orbit splittings at the band edges", "method": {"name": "r²SCAN with spin–orbit coupling", "program": "dft", "known_error": "In our tests on 11 semiconductors with no atom heavier than tellurium, r²SCAN's split-off energies were typically 5% under the measured ones (in Carrier and Wei, arXiv:cond-mat/0403409), while its gaps are usually too narrow, and its spin splittings have had only one test against measurement (Sakano et al., arXiv:1205.3005)."}, "notes": ["The bands, and so the gap, were made self-consistent with spin–orbit coupling, with no atom moved.", "The crystal has an inversion, which with time reversal keeps every level twofold, so no band's spins are split.", "Coordinates of k are in the reciprocal axes of the conventional cell."], "caution": "The crystal's structure or ground state is in some doubt; see the notes after the results.", "values": {"r²SCAN_gap_without_the_coupling_eV": 0.95, "r²SCAN_gap_with_the_coupling_eV": 0.95, "valence_top_at": "zone-boundary point k = (0, 0.5, 0)", "conduction_bottom_at": "Γ", "valence_spin_splitting_meV": 0, "valence_spin_splitting_coefficient_α_eV_Å": 0, "conduction_spin_splitting_meV": 0, "conduction_spin_splitting_coefficient_α_eV_Å": 0}, "structure": {"cell": {"a": 4.704, "b": 6.181, "c": 7.709, "alpha": 75.32, "beta": 86.18, "gamma": 76.79}, "sites": [["Cs", "2i", 0.087, 0.3105, 0.2925], ["Se", "2i", 0.3175, 0.0642, 0.8796], ["S", "2i", 0.4665, 0.7306, 0.341]], "relaxed_in": "r²SCAN+rVV10", "starting_structure": "a calculated one from the Alexandria database"}, "ground_state": {"method": "r²SCAN+rVV10", "program": "dft", "energy_above_hull_meV_per_atom": 49, "magnetic_order": "none"}, "notes_on_the_results": {"notes": ["Without the coupling, neither edge is a threefold level that lies clear of the other bands, so no split-off energy is given.", "The remaining notes are on the crystal's structure and ground state.", "At its size, the gap in r²SCAN+rVV10 is typically 20 to 40% too narrow, by our tests, and can be under half the real one."]}, "run_times": {"this_property": ["r²SCAN single point, 2 runs (6 atoms): 11 s (60 k-points) and 25 s (192 k-points) on 4 vCPUs (Intel Xeon).", "r²SCAN single point with band energies (6 atoms, 120 k-points, bands at 322 k-points): 12 s on 16 vCPUs (Intel Xeon).", "r²SCAN single point with band energies, 2 runs (6 atoms, 120 k-points): 19 s (bands at 15 k-points) and 24 s (bands at 58 k-points) on 4 vCPUs (Intel Xeon).", "r²SCAN+SOC single point with band energies (6 atoms, 72 k-points, with a search for the band edges over many further k-points): 14 s on 16 vCPUs (Intel Xeon).", "Together these used 12 vCPU-minutes."]}}